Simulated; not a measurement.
{"series": "A molecule breaks one of a surface atom's bonds (the etchant: H₂O; the proton's relay: a group of the surface; the surface: amorphous Si₃N₄ with 4.3 NH₂ and 4.3 NH per nm²; the site: 2; the atom's end groups at first: (OH); the kind of bond: one to the solid; the earlier steps' gas: H₂O)", "what_changes": "the number of earlier steps on that atom, and where an atom has unlike bonds the one that breaks", "about": "These values are gathered from the members' own records, and the series may have further members that aren't given here. A pair of members is compared in the methods that have both. The methods disagree on it if two put it in opposite orders, each by more than any stated margin, and it's otherwise too close to tell if one is within that margin. Signs are counted likewise. A percentage is null where the mean size is within the margin. Agreement between methods doesn't show that they're right.", "quantities": [{"quantity": "the adsorption energy, in eV", "methods_and_checks": ["Plane-wave PAW DFT on slabs in VASP 6.6.1, with no zero-point terms. A learned potential proposed the structures, r²SCAN+rVV10 converged them, and any other method is a single point on those. Where 17 saddles from the same search were set against experiments, mostly for small molecules on silicon and metals, r²SCAN+rVV10's energy from the gas was off by 0.38 eV on average (70% of their mean size), and too low in 16. Against seven measured activation energies of eliminations from silanes, halodisilanes and germanes in the gas, r²SCAN+rVV10 with zero-point terms was off by 0.18 eV on average (8%), and missed our mark on the changes between like reactions (0.28 eV off, or about 100% of their mean size). On those molecules ωB97M-V (7%) and CCSD(T) (5%) met our marks. The highest step of one atom's removal didn't predict the measured activation energies of eight whole etches of Si and SiO₂, and missed our mark. Three of those, all by halogens or their atoms, had a stage for which no path to a stable product was found, and the other five were off by 0.8 eV on average (about 80%). These checks, and any counts of repeated searches, are from calculations in our DFT code, another code. The quickest 26 of 28 steps that were searched afresh in both codes had the same sort of outcome, though in one a search found only a part of the path. Their r²SCAN+rVV10 barriers and other energies differed by a mean 0.018 eV (under 2%), and by at most 0.05 eV but for two reaction energies (0.13 and 0.28 eV), whose searches probably found different products. The other 2 weren't compared. RPBE has no dispersion term, so can put a state that dispersion binds, as it does a large adsorbed molecule, far too high. The methods' agreement is therefore also counted without it."], "members": [{"member": "0, (*N)₂(*NH)Si(OH), bond to *N (a back bond)", "note": "Its own record lists a doubt.", "r²SCAN+rVV10": -0.71, "HSE06-D3(BJ)": -0.68, "rev-vdW-DF2": -0.66, "RPBE": -0.23}, {"member": "0, (*N)₂(*NH)Si(OH), bond to *NH (a back bond)", "note": "Its own record lists a doubt. The bond may stay as a dative one, so this is an addition across it.", "r²SCAN+rVV10": -0.76, "HSE06-D3(BJ)": -0.75, "rev-vdW-DF2": -0.71, "RPBE": -0.29}], "agreement": {"margin": 0.03, "all methods but RPBE": {"on_each_member's_sign": {"agree": 2, "disagree": 0}, "on_each_pair's_order": {"agree": 1, "disagree": 0}}, "all methods": {"on_each_member's_sign": {"agree": 2, "disagree": 0}, "on_each_pair's_order": {"agree": 1, "disagree": 0}}, "HSE06-D3(BJ) against r²SCAN+rVV10": {"on_each_member's_sign": {"agree": 2, "disagree": 0}, "on_each_pair's_order": {"agree": 1, "disagree": 0}, "mean_difference": 0.02, "mean_absolute_difference_as_percent_of_the_mean_size": 2.7, "mean_absolute_difference_in_changes_between_members_as_percent_of_their_mean_size": 40.0}, "rev-vdW-DF2 against r²SCAN+rVV10": {"on_each_member's_sign": {"agree": 2, "disagree": 0}, "on_each_pair's_order": {"agree": 1, "disagree": 0}, "mean_difference": 0.05, "mean_absolute_difference_as_percent_of_the_mean_size": 6.8, "mean_absolute_difference_in_changes_between_members_as_percent_of_their_mean_size": 0.0}, "RPBE against r²SCAN+rVV10": {"on_each_member's_sign": {"agree": 2, "disagree": 0}, "on_each_pair's_order": {"agree": 1, "disagree": 0}, "mean_difference": 0.475, "mean_absolute_difference_as_percent_of_the_mean_size": 64.6, "mean_absolute_difference_in_changes_between_members_as_percent_of_their_mean_size": 20.0}}}]}